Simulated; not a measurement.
{"formula": "B2O3", "space_group": "P3_121", "property": "second-order optical susceptibility", "method": {"name": "r²SCAN perturbation theory to third order, for the electrons at low frequency with the ions held", "program": "The DFT code, with our own scripts for the figures over directions", "known_error": "In our tests on 17 crystals with gaps over 1.5 eV in r²SCAN, a main entry was typically 15% from the one measured with infrared light and at worst 3 times it, in NaNO₂, and small entries were far rougher."}, "notes": ["The response has local fields but no excitons, and keeps r²SCAN's own gap, which is about 7.4 eV on its k-mesh, though a mesh can miss the band edges.", "d is half of χ⁽²⁾, in Voigt's notation with x along a and z along c. Symmetry, and Kleinman's at low frequency, gives the entries that aren't listed, and all change sign in the inverted crystal.", "A powder's d is Kurtz and Perry's root mean square over orientations, which ignores phase matching. The largest d is a size, without its sign.", "Miller's ratio is the powder's d over the cube of the mean linear susceptibility.", "The remaining notes are on the crystal's structure and ground state.", "The gap in r²SCAN is typically 20 to 30% too narrow, by our tests."], "structure": {"cell": {"a": 4.346, "c": 8.398}, "sites": [["B", "6c", 0.1682, 0.3977, 0.8914], ["O", "3a", 0.8398, 0, "1/3"], ["O", "6c", 0.1431, 0.5454, 0.462]], "relaxed_in": "r²SCAN", "starting_structure": "a measured one from the Crystallography Open Database"}, "values": {"powder_d_pm_per_V": 1.05, "largest_d_with_pump_and_harmonic_polarised_alike_pm_per_V": 1.53, "light_polarised_for_that_d": "along a", "d_pm_per_V": {"d11": -1.53}, "refractive_indices_for_light_polarised": {"across c": 1.646, "along c": 1.628}, "miller_ratio_pm_per_V": 0.218}, "measured": ["Measured: refractive index 1.653 (B2O3-I (trigonal), single crystal, at 589 nm, in the basal plane, immersion).", "Measured: refractive index 1.632 (B2O3-I (trigonal), single crystal, at 589 nm, along c, immersion)."], "ground_state": {"method": "r²SCAN", "program": "dft", "energy_above_hull_meV_per_atom": 0, "magnetic_order": "none"}, "run_times": {"this_property": ["r²SCAN DFPT Raman tensors and χ⁽²⁾ with their ground state (15 atoms, 32 k-points, 32-point k-mesh for the density and further k-points of its own for the field's response): 12 s on 16 vCPUs (AMD EPYC)."]}}